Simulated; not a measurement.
{"series": "Guests making the same hops into vacancies of amorphous Ta₃₉Al₁₄N₄₇, in which only the guest changes", "guest": "Ta", "host": "amorphous Ta₃₉Al₁₄N₄₇", "what": "One Ta atom on a site of Ta, hopping into a vacancy of that site's element beside it. A real glass needn't diffuse by vacancies, which can close up, above all when it's warm.", "method": "Plane-wave PAW DFT in our DFT code, in neutral cells at the host's own lattice, with a Gaussian smearing of 0.1 eV and no vibrational terms. r²SCAN relaxed the atoms to about 0.025 eV/Å, and ran climbing-image elastic bands to 0.06, at the one k-point (¼, ¼, ¼) and without the program's default test that a top has only one unstable direction. Its energies are single points with a search for lower electronic states, on a shifted 2×2×2 mesh, with a smooth cutoff centred on 510 eV, and are extrapolated to no smearing. PBEsol and RPBE have the same structures, scaled to the host's volume in that functional, with no relaxation or search of their own, so a very low barrier can come out negative. They start from r²SCAN's state, or for a foreign guest from V to Ni afresh, with a moment on it.", "search": "The learned potential PET-MAD-S 1.6 tried 24 random vacancies, each with up to three of its nearest like atoms. 22 stayed open at both ends of a hop with a barrier, and each took its easiest such hop. r²SCAN ran 12 of them for the host's own atom, and these are among those that it confirmed. So they aren't a fair sample of all its sites, and probably favour that atom over a guest. A guest starts from that atom's band. The potential also relaxed three bowed paths for it, and r²SCAN ran the lowest that went another way, if that was about as low. Other neighbours' hops, and the vacancy's way back round the guest, weren't tried.", "definitions": "The substitution energy is that of exchanging a host atom for the guest, with both elements as reservoirs. It and the binding count from any lower state to which the host relaxed once its atom was put back (host_settled_by_eV). A vacancy's formation energy is against its own element too. The binding is positive where the guest makes the vacancy cheaper to form. The barrier is the path's top over its start. The activation over the host's own atom is the guest's barrier, less that atom's on the same hop and less the binding. An element's reference is its crystal, relaxed in each functional: body-centred cubic Ta. A rate is (kT/h) exp(−barrier/kT), with that prefactor assumed, for a guest that is already at the start. It ignores the hop back, and so is no rate of diffusion. Neighbours lie within 0.45 Å of the sum of the two covalent radii. Charges and volumes are Bader's, and are null where the program warned of unstable basins at or beside the guest, and for Be, whose charges proved erratic. Moments are Hirshfeld's, and in a host that is otherwise no magnet a small one on the cell alone may be an artefact. atoms_near lists those within 3.6 Å of the guest, by their x, y and z from it in Å. band is at the one k-point, and gives each image's distance of the guest from its start in Å, and its energy in eV. Of the other bands, an unfinished one was usually stopped as too high, so its top is no saddle, and one to no well ends under 0.05 eV below its top. band's_warnings are the program's own codes. estimated_change_at_a_relaxed_volume_eV comes from the pressures and the bulk modulus, and isn't included in any value.", "lab_check": "This sort of host hasn't been checked. In metallic glasses, changes between guests in the main method's mean activation over the host's own atom missed those in measured activation energies of diffusion by 105% of their size.", "known_errors": "Sites differ, and one guest's barriers in one host scatter by a median 60% of their mean. A missed path leaves a barrier too high. Twice as many bowed paths from another seed moved 48 barriers by a mean of 0.000 eV (0.0% of their mean size). Going from the one k-point to the mesh moved 1309 barriers of voids and vacancies by a mean of 0.05 eV (5% of their mean size), and a 3×3×3 mesh then moved 16 voids' barriers by a mean of 0.02 eV (1% of their mean size). VASP's r²SCAN, on the same structures, differed from 23 barriers by a mean of 0.005 eV (0.5% of their mean size). The test of a top's order left 13 voids' barriers unchanged, 12 of them in metallic glasses. Three more, in trial cells of nitrides, gave no comparison, as the repeat found a lower start. No larger cell was tried.", "the_host": {"cells": "3 periodic cells with no surface, chosen from four or five for a low energy and no strong Bragg peak, though so small a cell can be partly ordered or demixed. Learned potentials quenched them from the melt (NEP89, under 1 GPa, at about 500 and 600 K/ps; PET-MAD-S 1.6 at about 200 K/ps), with springs to keep hot anions from pairing. The learned PET-MAD-S 1.6 annealed each briefly and kept whichever of 430 or more local disturbances, swaps of unlike atoms among them, lowered it, and r²SCAN relaxed it to about zero stress. Such a glass can still settle further, and a deposited film can be more porous, less pure or crystalline.", "atoms_in_a_cell": {"Al": 16, "N": 52, "Ta": 44}, "in_r²SCAN_without_spin": {"density_g_cm3": 11.05, "one_cell's_rough_bulk_modulus_GPa": 220, "states_at_the_Fermi_level_per_eV_and_atom": 0.23}}, "over_the_hops": {"on_Ta_sites": {"barrier_eV": {"count": 4, "mean": {"r²SCAN": 1.47, "PBEsol": 1.51, "RPBE": 1.44}, "r²SCAN's_range": [0.77, 2.09], "r²SCAN's_standard_error": 0.33, "methods'_agreement_beyond_0.05_eV": {"on_each_member's_sign": {"agree": 4, "disagree": 0}, "on_each_pair's_order": {"agree": 5, "disagree": 0, "too_close_to_tell": 1}}}}}, "hops": [{"hop": 1, "cell": 1, "between_sites_of": "Ta", "barrier_eV": {"r²SCAN": 1.95, "PBEsol": 1.96, "RPBE": 1.94}, "end_over_start_eV": {"r²SCAN": -0.78, "PBEsol": -0.66, "RPBE": -0.66}, "vacancy's_formation_energy_with_no_guest_eV": {"r²SCAN": 3.14, "PBEsol": 3.39, "RPBE": 2.72}, "log10_of_the_hop's_rate_per_s": {"100 °C": {"r²SCAN": -13.5, "PBEsol": -13.6, "RPBE": -13.3, "spread": 0.3}, "400 °C": {"r²SCAN": -1.5, "PBEsol": -1.6, "RPBE": -1.4, "spread": 0.2}}, "in_r²SCAN": {"at_the_start": {"neighbours": {"Al": {"count": 1, "shortest_Å": 3.18, "mean_Å": 3.18}, "N": {"count": 3, "shortest_Å": 2.08, "mean_Å": 2.11}, "Ta": {"count": 10, "shortest_Å": 2.96, "mean_Å": 3.13}}, "charge_e": 1.35, "volume_Å³": 15.6, "moment_μB": 0.0, "atoms_near": "N 1.53 -1.26 0.64; N 0.78 -0.37 -1.92; N -1.96 0.28 0.77; N -1.93 -1.08 -1.84; Ta -2.57 -1.48 0.00; Ta -1.65 2.21 1.14; Ta 0.75 2.91 -0.25; Ta 2.93 0.39 0.85; Ta -1.33 -0.16 2.77; Ta -0.36 -2.63 1.56; Ta 2.51 -1.41 -1.30; Al 0.80 1.22 -2.83; Ta 0.88 2.00 2.38; Ta -0.34 -1.94 -2.63; Ta 1.61 -0.96 2.87"}, "at_the_top": {"neighbours": {"Al": {"count": 1, "shortest_Å": 2.78, "mean_Å": 2.78}, "N": {"count": 4, "shortest_Å": 2.07, "mean_Å": 2.25}, "Ta": {"count": 9, "shortest_Å": 2.85, "mean_Å": 3.34}}, "charge_e": 1.49, "volume_Å³": 16.2, "moment_μB": 0.0, "atoms_near": "N -1.48 -0.08 1.44; N 1.44 -0.79 -1.34; N -1.30 -1.35 -1.13; N -0.29 1.33 -2.24; Al 1.48 0.85 -2.20; Ta 1.24 2.53 0.40; Ta -1.10 1.85 1.88; Ta -2.01 -1.92 0.73; Ta 0.27 -2.35 -1.95; Ta -0.68 -0.63 3.32; N 2.46 -1.98 1.44"}, "moving_most_across_the_top": "the guest", "at_the_end": {"neighbours": {"Al": {"count": 3, "shortest_Å": 2.88, "mean_Å": 3.04}, "N": {"count": 4, "shortest_Å": 1.99, "mean_Å": 2.12}, "Ta": {"count": 10, "shortest_Å": 2.83, "mean_Å": 3.38}}, "charge_e": null, "moment_μB": 0.0}, "jump_Å": 2.89, "neighbours_left_behind": 8, "other_atoms_that_moved_over_1_Å": [], "band": [[0.0, 0.0], [0.1, 0.16], [0.4, 1.04], [1.0, 1.87], [1.5, 1.35], [1.9, 1.04], [2.3, 0.45], [2.8, -0.72], [2.9, -0.87]], "moved_with_spin": false, "rise_in_the_cell's_pressure_from_start_to_top_GPa": -0.15, "estimated_change_at_a_relaxed_volume_eV": {"barrier": 0.0}}}, {"hop": 2, "cell": 1, "between_sites_of": "Ta", "barrier_eV": {"r²SCAN": 0.77, "PBEsol": 0.67, "RPBE": 0.74}, "end_over_start_eV": {"r²SCAN": -2.02, "PBEsol": -2.36, "RPBE": -1.87}, "vacancy's_formation_energy_with_no_guest_eV": {"r²SCAN": 3.38, "PBEsol": 4.07, "RPBE": 2.87}, "log10_of_the_hop's_rate_per_s": {"100 °C": {"r²SCAN": 2.4, "PBEsol": 3.9, "RPBE": 2.9, "spread": 1.5}, "400 °C": {"r²SCAN": 7.3, "PBEsol": 8.2, "RPBE": 7.6, "spread": 0.9}}, "in_r²SCAN": {"at_the_start": {"neighbours": {"Al": {"count": 2, "shortest_Å": 2.87, "mean_Å": 2.92}, "N": {"count": 5, "shortest_Å": 2.09, "mean_Å": 2.14}, "Ta": {"count": 6, "shortest_Å": 2.92, "mean_Å": 3.12}}, "charge_e": 1.96, "volume_Å³": 12.8, "moment_μB": 0.0, "atoms_near": "N 1.04 -0.40 1.77; N 0.47 -0.71 -1.92; N -1.73 -0.01 1.26; N -1.51 0.96 -1.23; N 1.70 1.43 -0.07; Al -0.38 0.75 -2.75; Ta -2.85 -0.50 -0.42; Ta 0.53 -2.50 1.47; Ta -0.68 -2.41 -1.56; Al 2.91 0.16 -0.57; Ta -0.68 -0.22 3.01; Ta 1.78 1.61 2.03; N -1.09 2.84 1.57"}, "at_the_top": {"neighbours": {"Al": {"count": 1, "shortest_Å": 3.08, "mean_Å": 3.08}, "N": {"count": 5, "shortest_Å": 1.95, "mean_Å": 2.16}, "Ta": {"count": 9, "shortest_Å": 2.88, "mean_Å": 3.38}}, "charge_e": 2.36, "volume_Å³": 12.0, "moment_μB": 0.0, "atoms_near": "N -0.66 1.56 0.96; N -1.16 -0.40 -1.61; N -1.32 -1.25 0.96; N 2.08 0.15 -0.33; N 1.43 -1.75 1.44; Ta 2.23 0.27 1.81; Al 0.09 -0.70 -3.00; Ta -0.22 -1.50 2.73; Ta -2.51 -1.77 -0.70; N -1.52 2.34 -1.55; N 0.86 -2.19 -2.22; Ta -2.64 0.11 2.00; N 0.92 0.89 -3.09; Ta 0.78 3.13 1.15; Al 3.13 -1.27 -0.83; Ta -2.53 0.90 -2.29; Ta -2.29 2.70 0.33"}, "moving_most_across_the_top": "the guest", "at_the_end": {"neighbours": {"Al": {"count": 1, "shortest_Å": 2.92, "mean_Å": 2.92}, "N": {"count": 6, "shortest_Å": 1.99, "mean_Å": 2.13}, "Ta": {"count": 5, "shortest_Å": 2.88, "mean_Å": 3.13}}, "charge_e": 2.52, "volume_Å³": 10.4, "moment_μB": 0.0}, "jump_Å": 2.59, "neighbours_left_behind": 9, "other_atoms_that_moved_over_1_Å": [], "band": [[0.0, 0.0], [0.1, 0.19], [0.6, 0.62], [1.1, 0.56], [1.2, 0.62], [1.4, 0.74], [1.7, 0.58], [2.1, 0.12], [2.4, -0.83], [2.6, -1.76], [2.6, -2.03]], "moved_with_spin": false, "rise_in_the_cell's_pressure_from_start_to_top_GPa": -0.38, "estimated_change_at_a_relaxed_volume_eV": {"barrier": 0.01}}}, {"hop": 3, "cell": 2, "between_sites_of": "Ta", "barrier_eV": {"r²SCAN": 1.05, "PBEsol": 1.41, "RPBE": 1.13}, "end_over_start_eV": {"r²SCAN": -1.4, "PBEsol": -1.11, "RPBE": -1.22}, "vacancy's_formation_energy_with_no_guest_eV": {"r²SCAN": 2.57, "PBEsol": 2.83, "RPBE": 1.99}, "log10_of_the_hop's_rate_per_s": {"100 °C": {"r²SCAN": -1.3, "PBEsol": -6.2, "RPBE": -2.4, "spread": 4.9}, "400 °C": {"r²SCAN": 5.3, "PBEsol": 2.6, "RPBE": 4.7, "spread": 2.7}}, "in_r²SCAN": {"at_the_start": {"neighbours": {"N": {"count": 6, "shortest_Å": 1.97, "mean_Å": 2.15}, "Ta": {"count": 8, "shortest_Å": 2.98, "mean_Å": 3.31}}, "charge_e": 2.38, "volume_Å³": 11.5, "moment_μB": 0.0, "atoms_near": "N 0.78 -1.49 1.03; N -0.76 0.65 1.75; N 1.91 0.57 -0.77; N -2.13 0.34 -0.52; N 0.07 -0.67 -2.16; N -0.02 2.19 -0.62; Ta 0.83 1.54 -2.41; Ta -0.01 2.59 1.50; Ta -1.99 -0.66 -2.20; Ta 2.09 -1.16 -2.04; Ta -2.10 2.43 -0.85; Ta 2.67 -2.03 0.67; Al 0.13 -3.17 1.56"}, "at_the_top": {"neighbours": {"N": {"count": 6, "shortest_Å": 1.89, "mean_Å": 2.2}, "Ta": {"count": 6, "shortest_Å": 2.92, "mean_Å": 3.25}}, "charge_e": 2.54, "volume_Å³": 10.9, "moment_μB": 0.0}, "moving_most_across_the_top": "the guest", "at_the_end": {"neighbours": {"Al": {"count": 1, "shortest_Å": 3.19, "mean_Å": 3.19}, "N": {"count": 6, "shortest_Å": 1.91, "mean_Å": 2.16}, "Ta": {"count": 6, "shortest_Å": 3.04, "mean_Å": 3.24}}, "charge_e": 2.51, "volume_Å³": 10.9, "moment_μB": 0.0}, "jump_Å": 2.9, "neighbours_left_behind": 9, "other_atoms_that_moved_over_1_Å": [], "band": [[0.0, 0.0], [0.3, 0.45], [0.8, 0.85], [1.3, 0.72], [1.5, 0.85], [1.8, 0.37], [1.9, 0.24], [2.1], [2.6, -0.48], [2.9, -1.23], [2.9, -1.36]], "moved_with_spin": false, "rise_in_the_cell's_pressure_from_start_to_top_GPa": 0.27, "estimated_change_at_a_relaxed_volume_eV": {"barrier": 0.0}}}, {"hop": 4, "cell": 3, "between_sites_of": "Ta", "barrier_eV": {"r²SCAN": 2.09, "PBEsol": 2.01, "RPBE": 1.96}, "end_over_start_eV": {"r²SCAN": 0.46, "PBEsol": 1.04, "RPBE": 0.55}, "vacancy's_formation_energy_with_no_guest_eV": {"r²SCAN": 1.34, "PBEsol": 1.52, "RPBE": 1.1}, "log10_of_the_hop's_rate_per_s": {"100 °C": {"r²SCAN": -15.3, "PBEsol": -14.3, "RPBE": -13.6, "spread": 1.7}, "400 °C": {"r²SCAN": -2.5, "PBEsol": -1.9, "RPBE": -1.5, "spread": 1.0}}, "in_r²SCAN": {"at_the_start": {"neighbours": {"Al": {"count": 1, "shortest_Å": 3.34, "mean_Å": 3.34}, "N": {"count": 4, "shortest_Å": 2.05, "mean_Å": 2.13}, "Ta": {"count": 8, "shortest_Å": 2.91, "mean_Å": 3.09}}, "charge_e": 1.47, "volume_Å³": 14.7, "moment_μB": 0.0, "atoms_near": "N -0.45 1.72 1.03; N 0.88 0.85 -1.73; N -1.60 -1.13 0.85; N 0.16 -1.72 -1.38; Ta -2.41 1.56 0.47; Ta 2.08 -0.62 2.01; Ta 2.25 -1.90 -0.51; Ta -0.72 -2.92 0.07; Ta 2.77 0.86 -0.88; Ta 1.29 1.77 2.10; Ta -0.15 -0.62 -3.07; Al -1.00 -1.74 2.66"}, "at_the_top": {"neighbours": {"N": {"count": 2, "shortest_Å": 2.01, "mean_Å": 2.03}, "Ta": {"count": 8, "shortest_Å": 2.84, "mean_Å": 3.08}}, "charge_e": 1.05, "volume_Å³": 18.6, "moment_μB": 0.0, "atoms_near": "N -0.55 1.03 1.63; N 1.19 -0.90 -1.42; Ta -2.55 0.58 1.11; Ta -1.96 0.48 -2.05; Ta 2.86 -0.14 -0.34; Ta 1.18 0.75 2.73; Ta 1.16 0.71 -2.76; N -0.24 -3.01 -0.99; Ta -0.28 -1.83 -2.60; Ta 1.74 -2.72 -0.35; N 2.67 1.51 1.16; N -1.84 -2.30 1.46; Ta 1.89 -1.66 2.42; Al -2.13 2.88 -0.31"}, "moving_most_across_the_top": "the guest", "at_the_end": {"neighbours": {"Al": {"count": 2, "shortest_Å": 2.73, "mean_Å": 2.77}, "N": {"count": 3, "shortest_Å": 2.05, "mean_Å": 2.27}, "Ta": {"count": 10, "shortest_Å": 2.92, "mean_Å": 3.24}}, "charge_e": 0.8, "volume_Å³": 17.1, "moment_μB": 0.0}, "jump_Å": 2.4, "neighbours_left_behind": 6, "other_atoms_that_moved_over_1_Å": [], "band": [[0.0, 0.0], [0.1, 0.33], [0.2, 0.27], [1.2, 2.09], [2.2, 1.28], [2.4, 1.06], [2.2, 0.7], [2.2, 0.65], [2.4, 0.49], [2.4, 0.46]], "moved_with_spin": false, "rise_in_the_cell's_pressure_from_start_to_top_GPa": 0.35, "estimated_change_at_a_relaxed_volume_eV": {"barrier": 0.01}}}], "run_times": ["r²SCAN relaxations and elastic bands in our DFT code, for a hop into a vacancy, 4 runs (111 atoms): 35 to 70 s each on one H200.", "searches for lower electronic states, and single points in r²SCAN, PBEsol and RPBE, in our DFT code, 7 runs (111 to 112 atoms): 40 to 117 s each on one H200.", "r²SCAN relaxation of an element's crystal in our DFT code (1 atoms): 11 s on 8 vCPUs (AMD EPYC).", "PBEsol relaxation of an element's crystal in our DFT code (1 atoms): 8 s on 8 vCPUs (AMD EPYC).", "RPBE relaxation of an element's crystal in our DFT code (1 atoms): 9 s on 8 vCPUs (AMD EPYC)."]}